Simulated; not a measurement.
{"formula": "Li3LaAs2", "space_group": "P-3m1", "property": "relaxed structure and formation energy", "method": {"name": "r²SCAN", "program": "dft", "known_error": "On compounds other than oxides and halides in our tests, it missed measured formation enthalpies by 0.06 eV per atom and volumes by 1.6% on average. Its competing phases and elements may have used any of our builds. Put on one zero, their energies agreed within 0.13 meV per atom in nine of ten, but about one magnetic run in fifty ended in another state."}, "notes": ["A learned potential took the relaxation's first steps, and DFT finished it. No distortion of lower symmetry was looked for, except any that an order of spins or orbitals brings, so the crystal may be unstable against one.", "The hull is built from a list of measured and predicted phases of these elements, in the same method. Most of those were relaxed by a learned potential and then loosely by DFT, which in a few left the potential's cell as it was.", "A label such as Li1 counts that element's sites, in the structure's order.", "Our list of phases has no other structure of this formula, so none was compared."], "structure": {"cell": {"a": 4.348, "c": 7.061}, "sites": [["Li", "1a", 0, 0, 0], ["Li", "2d", "1/3", "2/3", 0.1385], ["La", "1b", 0, 0, 0.5], ["As", "2d", "1/3", "2/3", 0.7608]], "relaxed_in": "r²SCAN", "before_relaxation": {"source": "a calculated one from the Materials Project", "space_group": "P-3m1", "cell": {"a": 4.344, "c": 7.043}, "sites": [["Li", "1a", 0, 0, 0], ["Li", "2d", "1/3", "2/3", 0.1395], ["La", "1b", 0, 0, 0.5], ["As", "2d", "1/3", "2/3", 0.761]]}}, "values": {"formation_energy_eV_per_atom": -1.18, "energy_above_hull_meV_per_atom": 0, "cohesive_energy_eV_per_atom": 3.58, "band_gap_eV": 0.81, "gap_is_direct": false, "least_direct_gap_eV": 1.21, "density_g_per_cm3": 4.45, "volume_Å3_per_atom": 19.27, "magnetic_order": "none", "dimensions_of_bonding": 3, "is_polar": false, "nearest_neighbours_Å": {"Li–As": 2.61, "Li–Li": 2.69, "La–As": 3.11}, "neighbours": {"Li1": "6 Li at 2.69 Å, 6 As at 3.03 Å and 2 La at 3.53 Å", "Li2": "4 As (3 at 2.61 and 1 at 2.67 Å), 3 Li at 2.69 Å and 3 La at 3.58 Å [LiAs₄ tetrahedron, angles 106 to 113°; 3 more Li at 3.18 Å]", "La": "6 As at 3.11 Å and 8 Li (2 at 3.53 and 6 at 3.58 Å) [LaAs₆ octahedron]", "As": "7 Li (3 at 2.61, 1 at 2.67 and 3 at 3.03 Å) and 3 La at 3.11 Å"}, "lowest_mixture_of_other_formulas": [{"formula": "Li3As", "space_group": "P6_3/mmc", "share_of_atoms": 0.667, "formation_energy_eV_per_atom": -0.823, "structure_is_from": "the Materials Project"}, {"formula": "LaAs", "space_group": "Fm-3m", "share_of_atoms": 0.333, "formation_energy_eV_per_atom": -1.838, "structure_is_from": "the Materials Project"}], "energy_above_that_mixture_meV_per_atom": -19}, "notes_on_the_results": {"notes": ["Through its 6 As, Li1 shares faces with 6 Li and 2 La, edges with 6 Li, and corners with 6 Li (Li–As–Li 130°) and 12 La. Through its 4 As, Li2 shares faces with 3 Li, edges with 3 Li and 3 La, and corners with 9 Li (Li–As–Li 113 to 130°) and 6 La. Through its 6 As, La shares faces with 2 Li, edges with 6 Li and 6 La, and corners with 24 Li.", "The formation energy is relative to bcc Li, double hcp La and black As (not its usual form).", "The relaxed crystal is itself among the listed phases, one from the Materials Project, and the Materials Project or the COD lists a sample in its space group.", "No moments survive from a start with parallel spins.", "The band gap is indirect, from Γ to L. The least direct gap lies at L.", "At its size, the gap in r²SCAN is typically 20 to 40% too narrow, by our tests, and can be under half the real one."]}, "run_times": {"relaxation_and_ground_state": ["r²SCAN single point, 2 runs (6 atoms): 7 s (108 k-points, spin-polarised) and 8 s (450 k-points) on 4 vCPUs (AMD EPYC).", "r²SCAN relaxation (6 atoms, 108 k-points, 5 steps): 6 s on 4 vCPUs (AMD EPYC).", "r²SCAN single point with band energies, 2 runs (6 atoms, 240 k-points): 4 s (bands at 22 k-points) and 9 s (bands at 142 k-points) on 4 vCPUs (AMD EPYC).", "Together these used 2.3 vCPU-minutes."]}}